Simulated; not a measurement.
{"formula": "V2Ru2Ge", "space_group": "R-3m", "property": "orbital make-up of the electronic states", "method": {"name": "r²SCAN, with Löwdin's projections of the states", "program": "our DFT code", "known_error": "In our tests on 61 crystals, our DFT code and VASP agreed within 0.05 eV on a centre and 1 point on a share nine times in ten, but another choice of orbitals often changes a share by 10 to 60% of itself, and typically moves a centre by 0.1 eV, or by 0.3 for an early metal's d and 0.7 for a metal's p."}, "notes": ["Our DFT code projects the states on free atoms' orbitals, made orthogonal by Löwdin's method, and our own script averages over energy, so counts and shares are approximate.", "A shell's centre is the mean energy of the middle 80% of its filled states, over all its element's atoms, and its marks are the means around their 10% and 90% points. Its count includes its share of the bonds, so a formally empty shell has one too.", "Energies are from the Fermi level, and states are counted down to −12 eV, or −17 for V 3d, Ge 4s and Ge 4p. A shell may have gaps between its marks, so its centre is a mean and needn't be a level. Weight in a distant band can pull a mark far out, and the centre too.", "Densities of states are of both spins, and are converged to about 5%, except beside narrow peaks and in dips. Those at the Fermi level are averaged over about 0.1 eV, so beside a steep edge they take in its tail.", "The rest of the states lies in shells that aren't named, such as most elements' outer s, or in no orbital, as between the atoms. Most metals' empty p shells aren't projected on, so their neighbours' counts and shares take in part of that weight."], "structure": {"cell": {"a": 4.165, "c": 13.235}, "sites": [["V", "6c", 0, 0, 0.2013], ["Ru", "6c", 0, 0, 0.3987], ["Ge", "3a", 0, 0, 0]], "relaxed_in": "r²SCAN", "starting_structure": "a calculated one from the Alexandria database"}, "values": {"filled_shells": {"V 3d": {"electrons_per_atom": 3.9, "centre_eV": -2.36, "lower_mark_eV": -4.9, "upper_mark_eV": -0.6}, "Ru 4d": {"electrons_per_atom": 7.4, "centre_eV": -3.42, "lower_mark_eV": -5.6, "upper_mark_eV": -1.5}, "Ge 4s": {"electrons_per_atom": 1.3, "centre_eV": -10.52, "lower_mark_eV": -11.3, "upper_mark_eV": -5.6}, "Ge 4p": {"electrons_per_atom": 3.0, "centre_eV": -4.87, "lower_mark_eV": -6.6, "upper_mark_eV": -1.7}}, "states_at_the_fermi_level_per_eV_per_atom": 0.44, "mean_states_per_eV_per_atom_in_ranges_from_the_fermi_level": {"−1.5 to 0 eV": 0.52, "−0.3 to 0 eV": 0.46, "0 to 0.3 eV": 0.61, "0 to 1.5 eV": 1.25}, "shares_at_the_fermi_level_percent": {"V 3d": 57, "Ru 4d": 37, "Ge 4p": 1, "the rest": 4}, "states_at_the_fermi_level_per_eV_per_atom_of_its_element": {"V 3d": 0.64, "Ru 4d": 0.41, "Ge 4s": 0.011, "Ge 4p": 0.033}}, "ground_state": {"method": "r²SCAN", "program": "our DFT code", "energy_above_hull_meV_per_atom": 6, "magnetic_order": "none"}, "notes_on_the_results": {"notes": ["Within 1.5 eV of the Fermi level the density of states, per eV and atom and averaged over about 0.1 eV, is highest (2.27) at +1.30 eV. Within 1.5 eV of the Fermi level it is lowest (0.28) at −0.90 eV."]}, "run_times": {"this_property": ["Our DFT code, r²SCAN single point with density of states (5 atoms, 10×10×10 k-mesh, 19×19×19 k-mesh for the density of states): 14 s on 16 vCPUs (AMD EPYC)."]}}